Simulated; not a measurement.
{"material": "A free film of polar orthorhombic (Pca2₁) Hf0.5Zr0.5O2 with (011) faces, 8 layers of cations thick, in a 1×2 cell, at its crystal's own lattice, with 3 × (OH⁻ added on the polarisation's positive face and H⁺ added on its negative one) in the cell", "series": ["A free film of polar orthorhombic (Pca2₁) Hf0.5Zr0.5O2 with (011) faces, 8 layers of cations thick, in a 1×2 cell, at its crystal's own lattice. What changes is what cancels the polarisation's bound charge.", "A free film of a compound in the phase polar orthorhombic (Pca2₁) with (011) faces, 8 layers of cations thick, in a 1×2 cell, at its crystal's own lattice, with 3 × (OH⁻ added on the polarisation's positive face and H⁺ added on its negative one) in the cell. What changes is the compound.", "A free film of polar orthorhombic (Pca2₁) Hf0.5Zr0.5O2 with (011) faces, 8 layers of cations thick, in a 1×2 cell, at its crystal's own lattice, with n × (OH⁻ added on the polarisation's positive face and H⁺ added on its negative one) in the cell. What changes is the number n."], "method": "Plane-wave PAW DFT in VASP 6.6.1, with static nuclei and a 600 eV cutoff, on a neutral periodic film of Hf16Zr16O67H6 with 14 Å of vacuum and a dipole correction. It was cut from the crystal's r²SCAN+rVV10 structure (indexed on a cell of 5.248, 5.039 and 5.061 Å at 90.0°, 90.2° and 90.0°), with a face of 5.248 × 14.284 Å at 89.9°. Hf and Zr fill alternate planes, which cross the film. Energies are on a 2×1 k-mesh that is shifted off Γ. Levels are on a 2×1 one with Γ, which can miss a band's edge, and so are HSE06's energies, as differences from r²SCAN+rVV10's. One-shot HSE06 is HSE06's energy and levels on r²SCAN+rVV10's orbitals, without self-consistency. There is no vibrational energy, substrate or electrode. The learned potential PET-MAD, with an electrostatic term of ours, relaxed 1567 arrangements of a face on 2 cuts of the crystal, with the inside held, and then 107 whole films. It also relaxed 15 starts made from the forms that like films take at another thickness or strain, in a smaller cell or in a like compound, or from its own with Hf and Zr exchanged. With steps from PET-MAD, r²SCAN+rVV10 relaxed 9 structures, and this is the lowest that keeps the phase. The others ended +0.00, -0.04, +0.07, -0.19, +0.19, +0.24, +0.44 and +0.90 eV from it. No larger cell was searched, and no other phase unless this film or a like one fell into it. Its cations were cut only as they can be in the face's smallest cell. Every atom was free, with no symmetry. The other functionals' values are single points on that structure and on its crystal's. By our own marks, a film keeps its phase if at most a twentieth of its middle layers' bonds break, as few are new, and as vectors they lie within 0.35 Å of the crystal's on average. A bond that moves by over 1.2 Å counts as broken.", "known_errors": ["We have no measured energy for this sort of ending.", "The crystals' ionisation energies in HSE06, one-shot or self-consistent, against 9 from photoemission on oxides and GaN: 7% off on average (our mark is 10%), and 3 are too large in size; the changes between them are 71% off (mark 50%), and 24 of 27 go the right way. This missed our marks.", "A search with twice the effort, from another seed, found a lower form, by over 0.02 J/m², in 3 of 34 films with an ending or moved ions that keep their phase. The largest gain was 0.09 J/m², or 8% of their mean surface energy.", "The records give the forms so found, but a film with no such start may have missed as much.", "With hydrogen on the faces, the levels depend on which of several nearly tied arrangements is lowest. In 33 of our first 94 watered films with several forms, those within 0.1 eV of each other differed by over 0.5 eV in the vacuum's step, and by up to 1.9 eV, or 30% of an ionisation energy.", "In PBEsol, Quantum ESPRESSO's energies for each area differ from VASP's by 1.1% on average, in 82 of our bare films.", "On average over the 306 of our bare Hf0.5Zr0.5O2 films that had both, one-shot HSE06 differs from self-consistent HSE06 by 0.2% in the energy for each area, +0.05 eV (+0.6%) in the ionisation energy and +0.13 eV (+2.4%) in the gap."], "doubts": ["Some of these results are doubtful; see the notes after them."], "thickness_at_the_crystal's_density_nm": 1.43, "r²SCAN+rVV10_phase": "Of the 162 bonds that its middle has as cut, it has broken 6, and it has made 5 new. As vectors they lie 0.25 Å from the crystal's. The coordination there is 6.8. So it keeps its phase. It is only metastable, as another film that was found lies 0.19 eV a cell (6 meV per cation) lower in r²SCAN+rVV10, at the same lattice. Of the 162 bonds that that one's middle has as cut, it has broken 24, and it has made 9 new. As vectors they lie 0.36 Å from the crystal's. The coordination there is 6.7. So it has left its phase, as it was cut. Of the compound's crystals that we calculated, each turned and strained to fit, the nearest to its middle is antipolar orthorhombic (Pbca), with the atoms a root-mean-square 0.16 Å off, and the next is polar orthorhombic (Pca2₁), at 0.44 Å. That is no close fit.", "energies": {"about": "The film's energy over that of its crystal and the gases, for the area of its two faces, so it's their mean. The cell takes up 3 H2O, as free molecules at 0 K.", "excess_energy_J_per_m2": {"r²SCAN+rVV10": 1.177, "r²SCAN": 0.986, "PBEsol": 0.903, "LDA": 1.009, "one-shot HSE06": 0.926, "spread_as_percent_of_the_main_value": 23}, "the_compound's_usual_phase": "monoclinic (P2₁/c)", "the_film's_energy_over_that_phase's_crystal_and_the_gases_meV_per_cation": {"r²SCAN+rVV10": 382.8, "r²SCAN": 343.1, "PBEsol": 319.3, "LDA": 338.3, "one-shot HSE06": 336.8}, "its_own_crystal's_part_of_that_meV_per_cation": {"r²SCAN+rVV10": 38.7, "r²SCAN": 54.6, "PBEsol": 55.2, "LDA": 43.3, "one-shot HSE06": 66.1}, "energy_of_the_change_from_the_bare_film_eV": {"for": "each pair of charges", "r²SCAN+rVV10": -2.677, "r²SCAN": -2.467, "PBEsol": -2.337, "LDA": -2.712, "one-shot HSE06": -2.214, "methods_agree_on_the_sign": "yes"}}, "r²SCAN+rVV10_stress": {"about": "The film's stress beyond its crystal's, as the mean of its two faces. It's positive where a face would shrink, and x is along the cell's first axis.", "excess_stress_N_per_m": {"xx": -0.89, "yy": 4.39, "xy": 0.27}}, "r²SCAN+rVV10_polarisation": {"the_crystal's_bound_charge_by_formal_charges": "1.82 e on each face of the cell (39 μC/cm²), positive on the bottom", "opposite_charge_of_the_moved_ions_e": 3}, "levels_eV": {"the_top's_vacuum_over_the_bottom's": {"r²SCAN+rVV10": -0.06, "r²SCAN": -0.07, "PBEsol": -0.02, "LDA": 0.0}, "about_the_edges": "Against the vacuum beside each face. The film's own edges are its last filled and first empty levels, wherever in the film they lie. The crystal's edges are those of the bulk, placed by the mean potential at the middle layers' cations, so they leave out surface states and confinement.", "the_film's_own_edges": {"r²SCAN+rVV10": {"top": {"ionisation_energy": 6.3, "electron_affinity": 2.39}, "bottom": {"ionisation_energy": 6.37, "electron_affinity": 2.46}, "gap": 3.91}, "one-shot HSE06": {"top": {"ionisation_energy": 7.02, "electron_affinity": 1.95}, "bottom": {"ionisation_energy": 7.09, "electron_affinity": 2.01}, "gap": 5.07}}, "the_crystal's_edges": {"r²SCAN+rVV10": {"top": {"ionisation_energy": 6.56, "electron_affinity": 1.99}, "bottom": {"ionisation_energy": 6.63, "electron_affinity": 2.06}, "gap": 4.58}, "one-shot HSE06": {"top": {"ionisation_energy": 7.32, "electron_affinity": 1.52}, "bottom": {"ionisation_energy": 7.38, "electron_affinity": 1.59}, "gap": 5.8}}, "change_in_the_crystal's_ionisation_energy_from_the_bare_film_as_the_faces'_mean": {"r²SCAN+rVV10": 0.35, "one-shot HSE06": 0.35, "methods_agree_on_the_sign": "yes"}}, "r²SCAN+rVV10_structure": {"about": "Coordinations are Hoppe's effective ones, with their weighted bond lengths. An anion's charge is Bader's, with its hydrogens'. A face's anions are those down to 1.2 Å under its outer layer of cations.", "space_group_within_0.05_A": "P1", "its_cut_leaves_two_like_faces": false, "the_crystal": {"coordination": 6.8, "bond_A": 2.139, "bader_charge_e": 2.67, "anions": ["8 O on 3 cations at 2.11 Å, -1.33 e", "8 O on 4 cations at 2.18 Å, -1.34 e"]}, "layers_of_cations_from_the_top": {"coordination": [5.3, 6.5, 6.6, 6.9, 7.0, 6.7, 6.8, 5.4], "bond_A": [2.074, 2.134, 2.139, 2.151, 2.156, 2.145, 2.143, 2.078], "bader_charge_e": [2.61, 2.66, 2.66, 2.67, 2.67, 2.67, 2.67, 2.61]}, "spacings_between_them_A": [1.679, 1.821, 1.778, 1.755, 1.725, 1.898, 1.523], "their_changes_from_the_crystal's_percent": [-6.4, 2.5, -0.9, -1.2, -3.9, 6.8, -15.1], "each_face's_anions_and_any_foreign_ones_inside": {"top": ["1 O on 2 cations at 2.03 Å, -1.32 e", "6 O on 3 cations at 2.11 Å, -1.31 e", "1 OH on 1 cation at 2.03 Å, -0.66 e", "2 OH on 2 cations at 2.23 Å, -0.71 e"], "bottom": ["1 O on 2 cations at 2.02 Å, -1.29 e", "6 O on 3 cations at 2.12 Å, -1.30 e", "1 OH on 1 cation at 1.96 Å, -0.65 e", "2 OH on 2 cations at 2.19 Å, -0.71 e"]}, "cell_A": [[5.248, 0.0, 0.0], [0.036, 14.284, 0.0], [0.0, 0.0, 30.6]], "fractional_positions": {"H": "0.6667 0.5118 0.7705; 0.6757 0.3645 0.7393; 0.3057 0.3372 0.7341; 0.9170 0.6621 0.2863; 0.9813 0.2796 0.2787; 0.3585 0.8080 0.2295", "O": "0.7939 0.4647 0.7649; 0.9676 0.8588 0.7331; 0.1213 0.3480 0.7325; 0.2225 0.6220 0.7207; 0.6306 0.3145 0.7181; 0.2080 0.1146 0.7168; 0.7518 0.6128 0.7077; 0.7391 0.0958 0.7076; 0.3605 0.4777 0.6775; 0.3512 0.9684 0.6756; 0.2818 0.7562 0.6626; 0.8500 0.4476 0.6595; 0.2628 0.2479 0.6591; 0.8406 0.9448 0.6530; 0.7623 0.7459 0.6507; 0.7525 0.2296 0.6485; 0.1077 0.6109 0.6236; 0.1112 0.1050 0.6191; 0.6120 0.5699 0.6023; 0.2273 0.3783 0.6022; 0.6038 0.0656 0.5997; 0.2252 0.8794 0.5978; 0.7314 0.3577 0.5916; 0.7285 0.8557 0.5841; 0.3727 0.7275 0.5659; 0.3594 0.2317 0.5600; 0.8739 0.6795 0.5442; 0.8584 0.1914 0.5434; 0.2526 0.5079 0.5429; 0.2361 0.0077 0.5399; 0.7481 0.4855 0.5329; 0.7444 0.9849 0.5286; 0.0798 0.8428 0.5148; 0.1103 0.3589 0.5049; 0.5752 0.7778 0.4870; 0.6139 0.3214 0.4850; 0.2444 0.1311 0.4832; 0.2229 0.6315 0.4829; 0.7301 0.1088 0.4731; 0.7406 0.6059 0.4721; 0.3862 0.9439 0.4648; 0.3598 0.4837 0.4455; 0.8840 0.8898 0.4402; 0.2341 0.2614 0.4273; 0.8716 0.4396 0.4262; 0.2416 0.7555 0.4200; 0.7501 0.2365 0.4168; 0.1021 0.0562 0.4120; 0.7348 0.7307 0.4080; 0.6038 0.0093 0.3891; 0.6363 0.5612 0.3744; 0.1688 0.6081 0.3718; 0.2511 0.3846 0.3667; 0.2393 0.8831 0.3625; 0.3634 0.1808 0.3585; 0.7220 0.3575 0.3571; 0.7591 0.8601 0.3493; 0.8630 0.1422 0.3399; 0.3086 0.7364 0.3137; 0.8083 0.6787 0.3105; 0.2523 0.0216 0.3071; 0.0842 0.3062 0.3017; 0.2141 0.5018 0.3009; 0.6933 0.4878 0.2985; 0.7280 0.0011 0.2962; 0.5647 0.2517 0.2767; 0.4488 0.8588 0.2427", "Hf": "0.0160 0.4982 0.7130; 0.0101 0.9872 0.7060; 0.5256 0.3616 0.6508; 0.5188 0.8629 0.6405; 0.0301 0.2448 0.5966; 0.0252 0.7457 0.5938; 0.5253 0.6175 0.5342; 0.5185 0.1125 0.5335; 0.0209 0.4971 0.4813; 0.0250 0.9960 0.4773; 0.5276 0.3678 0.4201; 0.5314 0.8682 0.4153; 0.0236 0.2551 0.3682; 0.0302 0.7548 0.3610; 0.4550 0.6037 0.3202; 0.5354 0.1268 0.3068", "Zr": "0.9885 0.7299 0.7055; 0.9663 0.2225 0.7047; 0.4703 0.6161 0.6599; 0.4629 0.1133 0.6586; 0.9577 0.4934 0.5936; 0.9521 0.9905 0.5878; 0.4561 0.3750 0.5401; 0.4484 0.8714 0.5317; 0.9574 0.2396 0.4776; 0.9493 0.7457 0.4738; 0.4581 0.6282 0.4266; 0.4545 0.1217 0.4225; 0.9631 0.9973 0.3551; 0.9504 0.4849 0.3521; 0.4569 0.3724 0.3064; 0.4666 0.8978 0.3040"}}, "notes_on_the_results": {"doubts": ["By formal charges, the crystal's polarisation and any moved ions leave over 11 μC/cm² on each face. So its energy and stress include those of the field and the changed polarisation throughout it, and aren't its faces' own.", "The bare film that its change counts from lies on another cut of the crystal, so that change includes rearranging the film from one cut to the other.", "The bare film that its change counts from is only metastable, 0.35 J/m² over one that has left the phase, in r²SCAN+rVV10.", "It seems to have split into two opposed polar domains, so no shift is given.", "No barrier towards the lower film was calculated, so this one may only rest on a shoulder on the way there."]}, "run_times": ["a crystal's r²SCAN+rVV10 relaxation in VASP, with steps from PET-MAD, 5 runs (12 to 24 atoms): 246 to 776 s each on 16 vCPUs (AMD EPYC, Intel Xeon).", "a search of the faces with the learned potential PET-MAD, 6 runs (48 to 105 atoms): 553 to 2,100 s each on 16 vCPUs (AMD EPYC, Intel Xeon).", "a film's r²SCAN+rVV10 relaxation in VASP, with steps from PET-MAD, 12 runs (105 atoms): 891 to 2,389 s each on 32 vCPUs (AMD EPYC, Intel Xeon).", "relaxations with the learned potential PET-MAD, 5 runs (48 to 105 atoms): 59 to 141 s each on 8 vCPUs (AMD EPYC, Intel Xeon).", "a film's single points in VASP, in r²SCAN+rVV10, r²SCAN, PBEsol and the LDA, with Bader's charges by critic2 (105 atoms): 3,210 s on 32 vCPUs (Intel Xeon).", "a film's one-shot HSE06 single point in VASP, after one in r²SCAN+rVV10 (105 atoms): 1,768 s on 32 vCPUs (Intel Xeon).", "a crystal's single points in VASP, in r²SCAN+rVV10, r²SCAN, PBEsol and the LDA, with Bader's charges by critic2, 3 runs (12 to 24 atoms): 169 to 322 s each on 16 vCPUs (AMD EPYC).", "a crystal's one-shot HSE06 single point in VASP, after one in r²SCAN+rVV10 (24 atoms): 302 s on 16 vCPUs (AMD EPYC).", "a crystal's one-shot HSE06 single point in VASP, after one in r²SCAN+rVV10, 3 runs (12 atoms): 174 to 210 s each on 8 vCPUs (AMD EPYC).", "a film's r²SCAN+rVV10 relaxation in VASP, with steps from PET-MAD, 6 runs (48 atoms): 423 to 2,193 s each on 16 vCPUs (AMD EPYC, Intel Xeon).", "a film's single points in VASP, in r²SCAN+rVV10, r²SCAN, PBEsol and the LDA, with Bader's charges by critic2 (48 atoms): 595 s on 16 vCPUs (Intel Xeon).", "a film's one-shot HSE06 single point in VASP, after one in r²SCAN+rVV10 (48 atoms): 780 s on 16 vCPUs (AMD EPYC).", "a film's HSE06 single point in VASP, after one in r²SCAN+rVV10 (48 atoms): 4,811 s on 32 vCPUs (AMD EPYC).", "a crystal's single points in VASP, in r²SCAN+rVV10, r²SCAN, PBEsol and the LDA, with Bader's charges by critic2 (12 atoms): 135 s on 8 vCPUs (AMD EPYC).", "a crystal's HSE06 single point in VASP, after one in r²SCAN+rVV10 (12 atoms): 1,441 s on 32 vCPUs (AMD EPYC).", "a molecule's r²SCAN+rVV10 relaxation in VASP, and its single points in the other functionals (3 atoms): 457 s on 16 vCPUs (AMD EPYC)."]}